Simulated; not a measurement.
{"formula": "La5Ir2AgIn2", "space_group": "P4/mbm", "property": "optical response and colour of a metal", "method": {"name": "r²SCAN", "program": "dft", "known_error": "In our tests on 21 metals, its reflectance near 633 nm missed the measured one by 4 percentage points in the median, but by 19 to 28 in copper, TiN and AuAl₂, and in an earlier test by 38 in VN."}, "notes": ["The spectrum is that of independent particles, without local fields or spin–orbit coupling. The free electrons' damping isn't calculated, but taken as 0.1 eV. The transitions between bands are smeared by 0.1 eV, and their lifetimes, which would smooth peaks and dips, are left out.", "A reflectance is a flat surface's at normal incidence, and the colour is that of its mirror reflection in daylight. They and ε are means over polarisations. The film is free-standing and has that mean ε, and the sunlight is AM1.5G. The sphere is far smaller than the wavelength, and a value for a range is a mean over photon energy.", "r²SCAN misplaces the f levels of La, so the transitions from or to them are unreliable.", "The lowest plasmon is taken as the first energy at which ε₁ rises through zero with an ε₂ under 2, or under 5 if that zero is sharp. The strongest peak of energy loss can lie far higher. Over 8 eV ε₁ often grazes zero, so the plasmon can be many eV wide, and another zero could have counted. Its energy hasn't been tested against measurement."], "structure": {"cell": {"a": 12.247, "c": 3.839}, "sites": [["La", "2c", 0, 0.5, 0.5], ["La", "8j", 0.0664, 0.2088, 0.5], ["Ir", "4g", 0.361, 0.861, 0], ["Ag", "2a", 0, 0, 0], ["In", "4g", 0.1855, 0.6855, 0]], "relaxed_in": "r²SCAN", "starting_structure": "a calculated one from the Alexandria database"}, "values": {"unscreened_plasma_energy_of_free_electrons_eV": 2.42, "least_unscreened_plasma_energy_over_polarisations_eV": 1.74, "polarisation_of_plasmon_and_onset": "along c", "lowest_plasmon_eV": 11.7, "interband_onset_eV": null, "reflectance_percent": {"450 nm": 48, "550 nm": 50, "633 nm": 53, "650 nm": 55}, "permittivity_at_633_nm": {"ε1": -2.4, "ε2": 16}, "interband_ε2": {"0.5 eV": 91, "0.75 eV": 53, "1 eV": 37, "1.25 eV": 28, "1.5 eV": 26, "2 eV": 16, "3 eV": 13, "5 eV": 6.8}, "plasmonic_quality_−ε1/ε2_at_633_nm": 0.15, "colour_CIELAB": {"L*": 76, "a*": 2, "b*": 3, "C*": 3}, "sunlight_absorbed_by_an_opaque_piece_percent": 42, "daylight_through_a_10_nm_film_percent": 29, "width_of_hyperbolic_range_eV": 0.0, "absorption_of_a_small_sphere_in_water_um2_per_um3": {"400 to 700 nm": 17, "700 to 1350 nm": 5.4}, "mean_interband_ε2_from_800_to_2500_nm": 43}, "ground_state": {"method": "r²SCAN", "program": "dft", "energy_above_hull_meV_per_atom": 66, "magnetic_order": "none"}, "notes_on_the_results": {"notes": ["The free electrons' plasma energy is 2.42 eV (1.7 across c and 3.4 along c). The plasmon is given for light polarised along c, where the crystal conducts best. That polarisation's ε₁ first rises through zero at 1.21 eV, but with an ε₂ of 24 that is too damped to count as a plasmon. The lowest zero that is sharp, or has little loss, is the plasmon at 11.70 eV.", "For light polarised along c, the ε₂ of the transitions between bands is already over 1 at 0.3 eV, the lowest energy that is looked at, so no onset is given. A clear window, in which it stays under 1 just above the plasmon, is looked for only where the plasmon lies under 5 eV.", "The absorption of a small sphere of it in water has no strong, clear peak between 0.5 and 5 eV, but rises to 78 μm² per μm³ by 5 eV. The sphere's plasmon needs ε₁ near −3.5 and a small ε₂.", "From 2.34 eV to 2.97 eV, ε₁ is negative for one polarisation and positive for another, and that is the widest of several such stretches. But to count as hyperbolic it has to be larger in size than ε₂ in both, and no such range is 0.05 eV wide. Within that stretch it comes nearest at 2.68 eV, where ε is −1.5 + 13i across c and 2.6 + 15i along c."]}, "run_times": {"this_property": ["r²SCAN single point with independent-particle optics (20 atoms, 108 k-points, 432 bands, k·p interpolation between the k-points): 12 min on 4 vCPUs (Intel Xeon)."]}}